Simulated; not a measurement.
{"formula": "MoIrPt", "space_group": "Imm2", "property": "plasma frequency and Fermi velocity", "method": {"name": "r²SCAN", "program": "The DFT code and BoltzTraP2 26.3.1", "known_error": "In our tests on 28 metals, its plasma frequencies missed the measured ones by 13% in the median and were mostly too high, most of all in the magnets Fe and FeSn, at 1.7 and 2.6 times the measured."}, "notes": ["BoltzTraP2 interpolated the bands from 711 irreducible k-points. The sums over the Fermi surface are at 300 K, without spin–orbit coupling. The plasma frequency is Drude's, unscreened. All electrons are taken to have one mean free path λ, which isn't calculated. Correlations that make electrons heavier are left out."], "values": {"plasma_frequency_eV": 6.44, "rms_fermi_velocity_1e5_m_per_s": 6.32, "resistivity_times_mean_free_path_1e-16_ohm_m2": 8.06, "lowest_plasma_frequency_eV": 4.21, "highest_plasma_frequency_eV": 8.55, "resistivity_times_mean_free_path_along_best_axis_1e-16_ohm_m2": 4.54, "resistivity_times_mean_free_path_along_worst_axis_1e-16_ohm_m2": 19.7}, "structure": {"cell": {"a": 2.744, "b": 3.895, "c": 8.35}, "sites": [["Mo", "2a", 0, 0, 0], ["Ir", "2a", 0, 0, 0.3449], ["Pt", "2a", 0, 0, 0.6715]], "relaxed_in": "r²SCAN", "starting_structure": "a calculated one from the Alexandria database"}, "ground_state": {"method": "r²SCAN", "program": "dft", "energy_above_hull_meV_per_atom": 66, "magnetic_order": "none"}, "notes_on_the_results": {"notes": ["The plasma frequency is 8.55 eV along a, 5.79 along b and 4.21 along c, with a root mean square of 6.44. On their own k-mesh, these sums have 0.59 states per eV and atom at the Fermi level.", "The resistivity times λ is 4.54 × 10⁻¹⁶ Ω m² along a, 9.89 along b and 19.7 along c, with a harmonic mean of 8.06.", "The remaining notes are on the crystal's structure and ground state.", "Spin–orbit coupling takes the ground state's density of states at the Fermi level from 0.61 to 0.73 per eV per atom."]}, "run_times": {"this_property": ["r²SCAN single point with band energies, 3 runs (3 atoms, 960 k-points): from 14 s (bands at 249 k-points) to 18 s (bands at 711 k-points) on 4 vCPUs (AMD EPYC), summing to 48 s.", "BoltzTraP2, band interpolation and Boltzmann transport, 2 runs (3 atoms, 4 bands): 10 s (249 irreducible k-points) and 12 s (711 irreducible k-points) on 4 vCPUs (AMD EPYC).", "Together these used 4.7 vCPU-minutes."]}}